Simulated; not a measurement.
{"material": "amorphous Al₃₀Mg₂₈Si₂₇Zr₁₅ oxynitride with 50% N", "family": "silicate glasses and oxynitrides", "design": {"base": "Al", "second": "Si", "second_percent": 27, "third": "Zr", "third_percent": 15, "fourth": "Mg", "fourth_percent": 28, "nitrogen": 50}, "nominal_atomic_percent": {"Al": 13.3, "Mg": 12.41, "N": 27.84, "O": 27.84, "Si": 11.97, "Zr": 6.65}, "method": "The learned potential PET-MAD-S 1.6 cooled 6 melts of about 98 atoms (starting temperature 3500 to 4100 K) at 78 to 91 K/ps, with its pressure corrected to DFT's, to 45% of their starting temperature, and then to 300 K in a few ps. r²SCAN+rVV10 then relaxed each glass's atoms and volume at 0 K. Springs kept the hot anions from pairing. So fast a quench leaves more disorder than a real glass has, and the composition may really crystallise or unmix. VASP then calculated the cells in r²SCAN+rVV10 at one k-point, without spin. A cell counts as relaxed if no force is over 0.15 eV/Å. A learned potential proposes how the ions follow a strain or a field, and directions in which it slides are pinned. That can leave one cell's modulus a fifth too high. The moduli are Voigt's averages, an upper bound. Neighbours are counted within 1.32 times the cation's usual distance to its three nearest anions, and their means are over the cations. The mean bond length averages each kind of bond's median. The formation energy is from the elements' crystals and molecules, whose runs had their own cutoff and k-meshes, with no correction. The electrons' responses are plain r²SCAN's. The spectrum is of independent electrons on a finer mesh, with the empty bands raised by HSE06's shift. Tauc's line is fitted where α is 30,000 to 200,000 per cm, and no gap is given where it ends well below the cells' lowest transitions. The index is at 633 nm, from ε∞ in a finite field, with that spectrum's dispersion.", "check_against_measurements": {"summary": "Against measurements on dense films and bulk glasses of oxides and oxynitrides, this method's mean error, and its root-mean-square error in a change, were: density 1% low and 5% (45 cases); Young's modulus 18% low and 21% (29 cases); index 1% high and 3% (34 cases); dielectric constant κ 3% low and 37% (76 cases); Tauc gap 13% low and 23% (31 cases, and 1 with no value). Over amorphous materials of all sorts, they were 1% high and 2% for 50 bond lengths, and 1% high and 13% for 53 coordination numbers. No formation energy or thermal conductivity was compared.", "properties": {"density": {"bar": "met", "least_change_taken_as_resolved": "12%"}, "Young's modulus": {"bar": "missed, with an error in a change of 21% (23% among films), against a bar of 11% and 64% for predicting no change", "least_change_taken_as_resolved": "26%"}, "refractive index": {"bar": "missed, with an error in a change of 4.1% among films, against a bar of 3.5% and 19% for predicting no change", "least_change_taken_as_resolved": "7%"}, "dielectric constant κ": {"bar": "missed, with an error in a change of 37% (45% among films), against a bar of 15% and 90% for predicting no change", "least_change_taken_as_resolved": "57%"}, "Tauc gap": {"bar": "missed, with an error in a change of 23%, against a bar of 9% and 39% for predicting no change", "least_change_taken_as_resolved": "26%"}, "mean bond length": {"bar": "missed, with an error in a change of 2.7% among films, against a bar of 2% and 22% for predicting no change", "least_change_taken_as_resolved": "4%"}, "mean coordination number": {"bar": "missed, with an error in a change of 13% (15% among films), against a bar of 10% and 69% for predicting no change", "least_change_taken_as_resolved": "17%"}}}, "density_g_per_cm3": {"mean": 3.408, "standard_error": 0.036, "cells": 6}, "youngs_modulus_gpa": {"mean": 149.729, "standard_error": 4.231, "cells": 6}, "refractive_index": {"mean": 1.978, "standard_error": 0.017, "cells": 4}, "static_dielectric_constant": {"mean": 11.918, "standard_error": 0.482, "cells": 4}, "tauc_gap_ev": {"mean": 3.932, "standard_error": 0.131, "cells": 4}, "mean_coordination": {"mean": 4.467, "standard_error": 0.039, "cells": 6}, "mean_bond_length_angstrom": {"mean": 1.941, "standard_error": 0.008, "cells": 6}, "formation_energy_ev_per_atom": {"mean": -2.18, "standard_error": 0.003, "cells": 6}, "reuss_lower_bound_on_youngs_modulus_gpa": 141.11, "neighbours": {"Al": {"N": {"number": 2.321, "median_distance_angstrom": 1.882}, "O": {"number": 1.808, "median_distance_angstrom": 1.808}}, "Mg": {"N": {"number": 2.096, "median_distance_angstrom": 2.158}, "O": {"number": 2.562, "median_distance_angstrom": 2.018}}, "N": {"Al": {"number": 1.104, "median_distance_angstrom": 1.882}, "Mg": {"number": 0.933, "median_distance_angstrom": 2.158}, "Si": {"number": 1.134, "median_distance_angstrom": 1.72}, "Zr": {"number": 0.72, "median_distance_angstrom": 2.193}}, "O": {"Al": {"number": 0.86, "median_distance_angstrom": 1.808}, "Mg": {"number": 1.14, "median_distance_angstrom": 2.018}, "Si": {"number": 0.598, "median_distance_angstrom": 1.661}, "Zr": {"number": 0.622, "median_distance_angstrom": 2.138}}, "Si": {"N": {"number": 2.62, "median_distance_angstrom": 1.72}, "O": {"number": 1.38, "median_distance_angstrom": 1.661}}, "Zr": {"N": {"number": 3.026, "median_distance_angstrom": 2.193}, "O": {"number": 2.615, "median_distance_angstrom": 2.138}}}, "spectrum": {"note": "Near and below the gap it includes the defect states that so fast a quench leaves.", "photon_energy_ev": [2.9, 3.4, 3.9, 4.4, 4.9, 5.4, 5.9, 6.4, 6.9], "epsilon_2": [0.0, 0.005, 0.052, 0.212, 0.603, 1.267, 1.904, 2.298, 2.709]}, "notes_on_the_results": {"remarks": ["HSE06's highest filled and lowest empty levels at Γ, which may be a defect's, lie 3.58, 3.97, 3.13, 3.78 eV apart in the cells. It puts the six levels on each side of the gap 0.95 eV further apart, on average, than r²SCAN does.", "Tauc's line is fitted to the cells' mean r²SCAN spectrum of independent electrons, raised by that much, where α is 30,000 to 200,000 cm⁻¹. α first reaches 10,000 cm⁻¹ at 4.20 eV and 100,000 cm⁻¹ at 5.15 eV.", "The cells' own indices are 1.962, 1.999, 1.937, 2.013, and those cells' mean density is 3.435 g/cm³."]}, "run_times": ["melt and quench on the learned potential PET-MAD-S 1.6 (with VASP's single points, to correct its pressure), 6 runs (97 to 104 atoms): 5,658 to 6,115 s each on 4 vCPUs (AMD EPYC).", "r²SCAN+rVV10 relaxation in VASP, 6 runs (97 to 104 atoms): 170 to 425 s each on 16 vCPUs (AMD EPYC, Intel Xeon).", "r²SCAN response to a field in VASP, 4 runs (97 atoms): 856 to 1,308 s each on 16 vCPUs (AMD EPYC).", "r²SCAN+rVV10 force constants in VASP, 4 runs (97 atoms): 356 to 415 s each on 16 vCPUs (AMD EPYC).", "r²SCAN+rVV10 elastic constants in VASP, 6 runs (97 to 104 atoms): 420 to 968 s each on 16 vCPUs (AMD EPYC, Intel Xeon).", "HSE06 levels in VASP, 4 runs (97 atoms): 99 to 219 s each on 16 vCPUs (AMD EPYC).", "r²SCAN optical spectrum in VASP, 4 runs (97 atoms): 325 to 654 s each on 16 vCPUs (AMD EPYC, Intel Xeon)."]}